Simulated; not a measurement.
{"material": "amorphous La₀.₉Mg₀.₁O₁.₄₅ on 4H-SiC", "family": "amorphous insulators on GaN and silicon carbide", "design": {"channel": "4H-SiC", "host": "La", "guest": "Mg", "share": 0.1, "nitrogen": 0}, "what": "one cell of amorphous La₀.₉Mg₀.₁O₁.₄₅", "formula": "La34Mg4O55", "method": "Quenched from the melt with the learned potential PET-MAD, which also gave the vibrations, and relaxed with its cell in r²SCAN (our DFT code). The gap with vibrations is from one snapshot, so its difference from the gap at rest is noisy. A gap is at Γ. It passes over one filled level for every 20 anions, and up to as many empty ones that are spread over fewer than ten atoms. The optical permittivity is from r²SCAN in VASP.", "check_against_measurements": {"summary": "Barriers for holes were compared with 18 photoemission values from three groups, mostly of simple oxides on GaN. A change of insulator within one group's values was 0.63 eV off, against 1.03 eV for predicting no change, but among the metal oxides alone it was hardly better than predicting no change. Barriers for electrons failed the same check (1.6 eV off, no better than no change), and oxynitrides, the interface's own dipole and the other properties are unchecked.", "properties": {"barrier for holes": {"bar": "missed, with an error in a change of 0.63 eV, where 0.5 was allowed and predicting no change gives 1.03", "least_change_taken_as_resolved": "0.65 eV"}}, "failed": {"barrier for electrons": "an error in a change of 1.63 eV, against a bar of 0.50 and 1.60 for predicting no change"}}, "known_limit": "Against 12 measured cases on GaN and SiC, ten of this method's conduction edges were within about 0.8 eV, as often high as low. MgO's was about 3 eV too low, and that of an oxide of Al and Ti 1.5 eV too high. So a change in the barrier for electrons between insulators was no better than predicting none.", "caveats": ["By our own rule, a cell is partly crystallised if its cations' strongest Bragg peak is over half a perfect crystal's. Glassy ones have 0.15 to 0.4 of it, and some lie between.", "The hybrid's gaps of these glasses can miss those of real films by about 2 eV either way. Silica's is 9.9 eV against a measured 8.9 (Afanas'ev and Stesmans, 2000), and MgO's barriers on GaN are 2.3 eV for holes and 0.1 for electrons, against a measured 1.2 and 2.8 (Supardan and colleagues, 2019)."], "quench_ps": 13.8, "partly_crystallised": false, "density_g_cm3": 5.896, "optical_permittivity_zz": 4.169, "gap_ev": {"r2scan": 3.67, "hse06": 4.645, "dielectric_dependent_pbe0": 5.295, "dielectric_dependent_pbe0_with_vibrations": 5.053}, "cations": {"La": {"anions_around": 6.294, "median_bond_angstrom": 2.45}, "Mg": {"anions_around": 4.25, "median_bond_angstrom": 1.989}}, "largest_force_left_ev_angstrom": 0.054, "structure_from_learned_potential": {"lattice_angstrom": [[11.713, 0.0, 0.0], [0.0, 11.713, 0.0], [0.0, 0.0, 11.713]], "sites_fractional": [["O", 0.1235, 0.9679, 0.6546], ["O", 0.9189, 0.6589, 0.3945], ["Mg", 0.5431, 0.74, 0.7479], ["La", 0.8633, 0.1157, 0.8649], ["O", 0.8964, 0.2155, 0.4455], ["La", 0.1043, 0.9405, 0.2084], ["La", 0.191, 0.0801, 0.8045], ["La", 0.3136, 0.8939, 0.5897], ["O", 0.1923, 0.1254, 0.1776], ["O", 0.6843, 0.8592, 0.4796], ["O", 0.4473, 0.8187, 0.3563], ["O", 0.0581, 0.0936, 0.9473], ["O", 0.4809, 0.2881, 0.1161], ["La", 0.0265, 0.0826, 0.5136], ["La", 0.767, 0.2405, 0.5905], ["O", 0.403, 0.0677, 0.5272], ["O", 0.1647, 0.223, 0.4874], ["O", 0.9485, 0.5669, 0.0544], ["O", 0.2744, 0.849, 0.1564], ["La", 0.5691, 0.0085, 0.4039], ["La", 0.3712, 0.1345, 0.0637], ["O", 0.9276, 0.647, 0.8282], ["O", 0.887, 0.9071, 0.8489], ["Mg", 0.4573, 0.5335, 0.9359], ["O", 0.1889, 0.7289, 0.619], ["O", 0.6597, 0.1879, 0.4079], ["O", 0.6948, 0.9807, 0.2366], ["La", 0.9301, 0.763, 0.0002], ["O", 0.189, 0.4866, 0.7963], ["O", 0.4342, 0.6676, 0.8451], ["La", 0.341, 0.8034, 0.9566], ["O", 0.4732, 0.5371, 0.2776], ["O", 0.382, 0.1679, 0.8671], ["O", 0.3667, 0.3047, 0.3613], ["O", 0.1186, 0.4045, 0.2165], ["La", 0.2871, 0.1208, 0.358], ["La", 0.6654, 0.2899, 0.0397], ["O", 0.4507, 0.9628, 0.0254], ["O", 0.6735, 0.669, 0.6629], ["O", 0.6688, 0.4434, 0.5258], ["La", 0.1728, 0.4182, 0.4252], ["La", 0.5474, 0.0771, 0.7902], ["O", 0.8591, 0.209, 0.0851], ["O", 0.8477, 0.4285, 0.6968], ["La", 0.809, 0.8227, 0.3023], ["La", 0.3382, 0.6828, 0.2494], ["La", 0.8439, 0.5763, 0.5677], ["O", 0.1413, 0.7394, 0.9364], ["O", 0.321, 0.9237, 0.7897], ["La", 0.6315, 0.6028, 0.1495], ["La", 0.0594, 0.2528, 0.0705], ["La", 0.0559, 0.7947, 0.7553], ["O", 0.3282, 0.454, 0.5464], ["La", 0.8443, 0.4824, 0.8959], ["La", 0.1419, 0.5335, 0.9696], ["La", 0.6412, 0.909, 0.0288], ["O", 0.2245, 0.2574, 0.7244], ["O", 0.6955, 0.6607, 0.3226], ["La", 0.8156, 0.148, 0.277], ["O", 0.1688, 0.6149, 0.3369], ["La", 0.6158, 0.4256, 0.7362], ["La", 0.0787, 0.7516, 0.4576], ["Mg", 0.3088, 0.3269, 0.8534], ["La", 0.3178, 0.5858, 0.6871], ["La", 0.3742, 0.2665, 0.5936], ["La", 0.5698, 0.6913, 0.4672], ["La", 0.7645, 0.8655, 0.6809], ["O", 0.5027, 0.7596, 0.1156], ["O", 0.9953, 0.7729, 0.1968], ["O", 0.7304, 0.3028, 0.8493], ["O", 0.6617, 0.0931, 0.9507], ["La", 0.0489, 0.3622, 0.7041], ["O", 0.0369, 0.4907, 0.5423], ["O", 0.9412, 0.9971, 0.3258], ["La", 0.986, 0.5607, 0.2434], ["O", 0.334, 0.5668, 0.0564], ["O", 0.6993, 0.3994, 0.2096], ["O", 0.439, 0.0531, 0.2535], ["O", 0.6239, 0.4958, 0.961], ["La", 0.3341, 0.4005, 0.1761], ["O", 0.9579, 0.1783, 0.6926], ["O", 0.4404, 0.7435, 0.6145], ["O", 0.6073, 0.8766, 0.8168], ["O", 0.2449, 0.3276, 0.0082], ["Mg", 0.4336, 0.8997, 0.1937], ["O", 0.7324, 0.0654, 0.6917], ["O", 0.5587, 0.2501, 0.6637], ["La", 0.5793, 0.3723, 0.3603], ["O", 0.0062, 0.373, 0.909], ["O", 0.1711, 0.9391, 0.4016], ["O", 0.4291, 0.4297, 0.8019], ["O", 0.7608, 0.761, 0.0997], ["O", 0.9319, 0.7759, 0.6]]}, "structure_after_r2scan": {"lattice_angstrom": [[11.917, 0.066, -0.095], [0.066, 11.532, 0.122], [-0.095, 0.122, 11.684]], "sites_fractional": [["O", 0.1099, 0.9536, 0.6486], ["O", 0.9258, 0.6544, 0.3808], ["Mg", 0.5392, 0.7372, 0.7539], ["La", 0.856, 0.1252, 0.879], ["O", 0.8954, 0.2152, 0.4502], ["La", 0.1099, 0.9511, 0.1959], ["La", 0.1653, 0.0757, 0.7989], ["La", 0.3113, 0.8908, 0.5941], ["O", 0.2078, 0.1351, 0.1755], ["O", 0.69, 0.8545, 0.4914], ["O", 0.4568, 0.8213, 0.3602], ["O", 0.0599, 0.0745, 0.9627], ["O", 0.4648, 0.3081, 0.0595], ["La", 0.0314, 0.0802, 0.5054], ["La", 0.7697, 0.2341, 0.5947], ["O", 0.4114, 0.0616, 0.5359], ["O", 0.1788, 0.2142, 0.4926], ["O", 0.956, 0.5759, 0.0417], ["O", 0.2823, 0.8581, 0.159], ["La", 0.5761, 0.004, 0.4109], ["La", 0.3802, 0.1237, 0.0573], ["O", 0.8954, 0.6942, 0.826], ["O", 0.8297, 0.9267, 0.9054], ["Mg", 0.4604, 0.5235, 0.9429], ["O", 0.1992, 0.7207, 0.5904], ["O", 0.6637, 0.1845, 0.4195], ["O", 0.6986, 0.9845, 0.2437], ["La", 0.9369, 0.7825, 0.0034], ["O", 0.1463, 0.5539, 0.7729], ["O", 0.4322, 0.6617, 0.8496], ["La", 0.3376, 0.7962, 0.9611], ["O", 0.4755, 0.5338, 0.2804], ["O", 0.3778, 0.1488, 0.8509], ["O", 0.3692, 0.3026, 0.3503], ["O", 0.122, 0.4015, 0.2099], ["La", 0.2996, 0.1137, 0.3574], ["La", 0.6606, 0.2983, 0.0347], ["O", 0.4571, 0.9528, 0.0208], ["O", 0.6694, 0.6619, 0.6782], ["O", 0.6597, 0.4562, 0.5285], ["La", 0.1765, 0.4144, 0.4218], ["La", 0.555, 0.0776, 0.7844], ["O", 0.8613, 0.2132, 0.083], ["O", 0.8511, 0.4418, 0.6942], ["La", 0.8129, 0.8243, 0.3049], ["La", 0.345, 0.6836, 0.2556], ["La", 0.8432, 0.5727, 0.5424], ["O", 0.1317, 0.7428, 0.9421], ["O", 0.2874, 0.9018, 0.7922], ["La", 0.6361, 0.6011, 0.162], ["La", 0.0617, 0.2538, 0.0683], ["La", 0.0749, 0.7571, 0.7421], ["O", 0.3302, 0.4435, 0.5472], ["La", 0.8424, 0.504, 0.8862], ["La", 0.1419, 0.5327, 0.9644], ["La", 0.652, 0.9071, 0.0229], ["O", 0.2173, 0.2716, 0.7392], ["O", 0.7027, 0.6538, 0.3383], ["La", 0.8104, 0.1558, 0.2785], ["O", 0.1736, 0.615, 0.3322], ["La", 0.6151, 0.4334, 0.7303], ["La", 0.0767, 0.7616, 0.4426], ["Mg", 0.3242, 0.3093, 0.8652], ["La", 0.3217, 0.5801, 0.6848], ["La", 0.366, 0.2563, 0.6116], ["La", 0.5764, 0.6898, 0.4777], ["La", 0.7752, 0.8453, 0.7057], ["O", 0.5084, 0.7502, 0.1244], ["O", 0.0062, 0.7828, 0.202], ["O", 0.7331, 0.3092, 0.8433], ["O", 0.6482, 0.1042, 0.9564], ["La", 0.0438, 0.3667, 0.7017], ["O", 0.0283, 0.473, 0.5236], ["O", 0.9458, 0.0029, 0.3216], ["La", 0.9999, 0.5665, 0.2327], ["O", 0.3296, 0.5699, 0.0574], ["O", 0.684, 0.3764, 0.2199], ["O", 0.4509, 0.0575, 0.247], ["O", 0.6308, 0.5018, 0.9644], ["La", 0.3312, 0.3955, 0.1688], ["O", 0.9742, 0.1715, 0.7078], ["O", 0.439, 0.7381, 0.618], ["O", 0.6027, 0.8769, 0.8124], ["O", 0.2326, 0.3325, 0.9979], ["Mg", 0.447, 0.8972, 0.1943], ["O", 0.7408, 0.063, 0.6971], ["O", 0.5598, 0.2555, 0.6577], ["La", 0.5682, 0.3674, 0.3752], ["O", 0.0021, 0.3815, 0.9046], ["O", 0.1753, 0.9471, 0.3962], ["O", 0.4241, 0.4263, 0.8041], ["O", 0.7682, 0.7587, 0.1134], ["O", 0.9353, 0.7621, 0.5916]]}, "run_times": ["r²SCAN and HSE06 on the channel's crystal in our DFT code (8 atoms): 8 s on 16 vCPUs (Intel Xeon).", "melt, quench and vibrations of the glass with PET-MAD, 6 runs (93 atoms): 1,306 to 1,490 s each on 4 vCPUs (AMD EPYC, Intel Xeon).", "r²SCAN relaxation of the glass in our DFT code, 6 runs (93 atoms): 139 to 777 s each on 16 vCPUs (AMD EPYC).", "levels of the glass in our DFT code, once with HSE06 and twice with dielectric-dependent PBE0, 6 runs (93 atoms): 249 to 1,548 s each on 16 vCPUs (AMD EPYC, Intel Xeon).", "melt and quench of the insulator on the channel with PET-MAD, 10 runs (268 atoms): 1,002 to 2,963 s each on 16 vCPUs (AMD EPYC).", "r²SCAN relaxation of the stack in our DFT code, 10 runs (364 atoms): 215 to 631 s each on 16 vCPUs (AMD EPYC, Intel Xeon)."]}